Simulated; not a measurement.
{"formula": "Ba4WN4Cl2", "space_group": "P2_1/m", "property": "band gap under pressure", "method": {"name": "r²SCAN+rVV10, from cells of slightly less and more volume with the shape and atoms relaxed, at 0 K", "program": "dft", "known_error": "In our tests of r²SCAN on nine mostly stiff crystals without moments, the gap's dE/d ln V was on average 1.0 eV from the measured one and its dE/dP 7 meV per GPa, though a soft crystal's error per GPa can be many times that."}, "notes": ["The slopes leave out spin–orbit coupling, which can change them.", "The remaining notes are on the crystal's structure and ground state.", "The gap in r²SCAN+rVV10 is typically 20 to 30% too narrow, by our tests."], "caution": "Some of these results are doubtful; see the notes after them.", "structure": {"cell": {"a": 8.435, "b": 6.151, "c": 10.679, "beta": 100.16}, "sites": [["Ba", "2e", -0.0021, 0.25, 0.3682], ["Ba", "2e", 0.2891, 0.25, 0.7105], ["Ba", "2e", 0.4411, 0.25, 0.3798], ["Ba", "2e", 0.8126, 0.25, 0.913], ["W", "2e", 0.7759, 0.25, 0.6007], ["N", "2e", 0.6109, 0.25, 0.6966], ["N", "2e", 0.9674, 0.25, 0.7171], ["N", "4f", 0.2398, 0.5026, 0.5028], ["Cl", "2e", 0.1614, 0.25, 0.1026], ["Cl", "2e", 0.6584, 0.25, 0.1613]], "relaxed_in": "r²SCAN+rVV10", "starting_structure": "a calculated one from the Materials Project"}, "values": {"gap_slope_with_pressure_meV_per_GPa": null, "gap_slope_with_log_volume_eV": null, "least_direct_gap_slope_with_log_volume_eV": null, "hydrostatic_bulk_modulus_GPa": 27.5}, "ground_state": {"method": "r²SCAN+rVV10", "program": "dft", "energy_above_hull_meV_per_atom": 0, "band_gap_eV": 2.65, "band_gap_with_spin_orbit_eV": 2.64, "magnetic_order": "none"}, "notes_on_the_results": {"notes": ["With 2% less and more volume (steps of 0.02 in ln V), and the shape and atoms relaxed, the pressure changes by +0.55 and −0.55 GPa, which is a bulk modulus of 27.5 GPa. Each 1% of volume changes a by 0.11%, b by 0.20% and c by 0.55%, and the angles too.", "The r²SCAN+rVV10 gap changes by +101 meV when squeezed and by −84 meV when stretched. Those make no single slope. The squeezed side alone gives a dE/d ln V of −5.05 eV and the stretched side −4.19, and neither counts as a result.", "The least direct gap changes by +106 meV when squeezed and by −86 meV when stretched. Those make no single slope. The squeezed side alone gives a dE/d ln V of −5.31 eV and the stretched side −4.32, and neither counts as a result."]}, "run_times": {"this_property": ["r²SCAN+rVV10 relaxation in a fixed cell, 9 runs (22 atoms, 72 k-points): from 18 s (3 steps) to 48 s (5 steps) on 16 vCPUs (AMD EPYC), summing to 4.5 min.", "r²SCAN+rVV10 single point with band energies, 3 runs (22 atoms, 18 k-points, bands at 40 k-points): 12 to 16 s each on 16 vCPUs (AMD EPYC), summing to 41 s.", "Together these used 83 vCPU-minutes."]}}